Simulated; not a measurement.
{"formula": "Sc5Pd4Ge6", "space_group": "Immm", "property": "plasma frequency and Fermi velocity", "method": {"name": "r²SCAN", "program": "The DFT code and BoltzTraP2 26.3.1", "known_error": "In our tests on 28 metals, its plasma frequencies missed the measured ones by 13% in the median and were mostly too high, most of all in the magnets Fe and FeSn, at 1.7 and 2.6 times the measured."}, "notes": ["BoltzTraP2 interpolated the bands from 967 irreducible k-points. The sums over the Fermi surface are at 300 K, without spin–orbit coupling. The plasma frequency is Drude's, unscreened. All electrons are taken to have one mean free path λ, which isn't calculated. Correlations that make electrons heavier are left out."], "structure": {"cell": {"a": 4.033, "b": 9.775, "c": 13.33}, "sites": [["Sc", "2a", 0, 0, 0], ["Sc", "4h", 0, 0.1695, 0.5], ["Sc", "4i", 0, 0, 0.269], ["Pd", "8l", 0, 0.2689, 0.1702], ["Ge", "4j", 0.5, 0, 0.4081], ["Ge", "8l", 0, 0.3744, 0.3588]], "relaxed_in": "r²SCAN", "starting_structure": "a calculated one, made by putting other elements into a structure from the Materials Project or the Crystallography Open Database and relaxing it with the learned potential PET-OMat"}, "values": {"plasma_frequency_eV": 2.13, "rms_fermi_velocity_1e5_m_per_s": 3.4, "resistivity_times_mean_free_path_1e-16_ohm_m2": 41.4, "lowest_plasma_frequency_eV": 1.67, "highest_plasma_frequency_eV": 2.82, "resistivity_times_mean_free_path_along_best_axis_1e-16_ohm_m2": 26.5, "resistivity_times_mean_free_path_along_worst_axis_1e-16_ohm_m2": 60.3}, "ground_state": {"method": "r²SCAN", "program": "dft", "energy_above_hull_meV_per_atom": 0, "magnetic_order": "none"}, "notes_on_the_results": {"notes": ["The plasma frequency is 2.82 eV along a, 1.69 along b and 1.67 along c, with a root mean square of 2.13. On their own k-mesh, these sums have 0.26 states per eV and atom at the Fermi level.", "The resistivity times λ is 26.5 × 10⁻¹⁶ Ω m² along a, 54.9 along c and 60.3 along b, with a harmonic mean of 41.4."]}, "run_times": {"this_property": ["r²SCAN single point with band energies, 7 runs (15 atoms, 160 k-points): from 12 s (bands at 54 k-points) to 53 s (bands at 967 k-points) on 16 vCPUs (AMD EPYC), summing to 3.2 min.", "BoltzTraP2, band interpolation and Boltzmann transport, 4 runs (15 atoms, 7 bands): from 3 s (54 irreducible k-points) to 6 s (967 irreducible k-points) on 4 vCPUs (Intel Xeon), summing to 15 s.", "Together these used 53 vCPU-minutes."]}}